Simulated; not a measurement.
{"material": "amorphous SiO₂/largely crystalline HfO₂ with an oxide layer of 75% V and 25% Sc", "family": "dipole layers between amorphous silica and largely crystalline hafnia", "design": {"dopant": "V", "codopant": "Sc", "share": 25}, "added_cations_1e14_per_cm2": {"Sc": 1.81, "V": 5.44}, "method": "Learned potentials made this structure. NEP89 quenched the two films, and PET-MAD relaxed them, and then, with every mass set to 25 u, melted the middle of the stack at 5000 K, held it at 3200 K for 4.5 ps, cooled it to 1400 K in 9 ps and then to 100 K, and relaxed it. r²SCAN at 500 eV (PAW, Γ point, dipole correction) then relaxed it for up to 12 steps, towards 0.12 eV/Å. Atoms tagged 0 stayed where the potentials put them, and those tagged 2 moved as one body. The undoped stacks' and crystalline oxides' values were calculated beforehand in the DFT code, with the same PAW files. A threshold shift is the vacuum step of a blank, which is the same stack with a layer of HfO₂, less this stack's.", "check_against_measurements": "This method missed its check: for six elements, differences between mean shifts were 0.32 V off, where 0.25 was allowed and predicting no change gives 0.44. That supports a large change's direction, and not its size. The other quantities are unchecked. Measured with Sc alone, in other stacks: −0.05 V for a whole film of its oxide, with fixed charge taken out (Adachi et al., ECS Transactions 11(4), 157, 2007). No measured shift was compared for V.", "limits": "There is no silicon channel, gate metal or fixed charge, and the layer was put at the interface by hand. The potentials have no explicit long-range electrostatics. PET-MAD's energies favour large dipoles more than r²SCAN's do, so it probably exaggerates differences between layers. The slab's free faces can set its gap. The melt's height is fixed by an assumed volume for each oxide, which the added thickness mostly repeats.", "note": "This is one small glass. Its step scatters from glass to glass by 0.6 to 1.2 V, depending on the layer, so only the mean of many is a prediction. A state's shares are as the DFT code divides it among the atoms, and another division would give other shares.", "zero_of_the_shifts": "The blank only adds HfO₂ to HfO₂, which should shift nothing, yet its vacuum step lies 0.26 ± 0.05 V from that of the stack with no layer, for an unknown cause. So the zero of these shifts is unsure by about that much, and those from the blank were mostly more negative than the measured ones. This layer's mean shift is negative from the blank and positive from the stack with no layer, so the calculation doesn't show which way it moves a threshold.", "threshold_shift_of_all_cells_V": {"mean": -0.127, "standard_error": 0.072, "cells": 121, "mean_from_the_stack_with_no_layer": 0.141}, "r2SCAN": {"vacuum_step_hafnia_less_silica_eV": -1.039, "slab_gap_eV": 1.956, "highest_filled_state_shares": {"O": 0.95, "Si": 0.0, "Hf": 0.05, "V": 0.0, "Sc": 0.0}, "lowest_empty_state_shares": {"O": 0.28, "Si": 0.0, "Hf": 0.03, "V": 0.69, "Sc": 0.0}, "threshold_shift_V": -0.237, "largest_force_left_eV_per_angstrom": 0.11, "dopants": {"Sc": {"effective_coordination_number": 5.47, "oxygen_bond_angstrom": 2.112, "share_of_its_oxygens_on_Si": 0.58, "share_of_its_oxygens_on_Hf": 0.5}, "V": {"effective_coordination_number": 3.82, "oxygen_bond_angstrom": 1.733, "share_of_its_oxygens_on_Si": 0.17, "share_of_its_oxygens_on_Hf": 0.62}}, "Si_O_Si_bridges": 43, "oxygens_on_one_Si": 10, "O_O_bonds": 0}, "structure_from_the_learned_potentials": {"cell_angstrom": [10.5, 10.5, 30.0], "elements": "O O O O O O Si O Si Si Si O O O O O Si Si Si O O O O O O Si Si Si O O O Si O O O O Si O O O O Si O O O O Si Si O O Si Si O O Si O O O O O Si Si Si Si O O O Si O O O Si O O Hf O O Hf Hf Hf O O O Hf O O O O Hf O O O Hf O O Hf O O O O Hf O Hf O O Hf O O O O O O Hf Hf Hf O Hf Hf O O O Hf Hf O Hf O O O Hf O Hf O O O O O O O O Hf Hf O O Hf O O O O O O O O O O O O O V V Sc O V O Sc O O V V V O", "tags": "01000110010010111010110110011101111010000110111101110000110000011010101022221112112112212212212122211122122221112211111112221112121121212122221111111111111111111111111111", "positions_angstrom": [[2.609, 7.785, 8.378], [5.212, 2.964, 12.444], [5.663, 5.964, 8.595], [4.306, 8.141, 6.429], [8.296, 1.01, 6.266], [7.284, 7.58, 13.746], [9.091, 2.801, 11.247], [8.242, 5.737, 7.59], [5.286, 4.387, 8.528], [0.49, 7.113, 12.067], [10.488, 8.053, 6.543], [6.395, 3.799, 7.519], [1.822, 2.943, 10.068], [2.153, 3.563, 5.809], [5.281, 3.652, 9.949], [9.462, 1.302, 10.787], [5.85, 6.826, 14.01], [8.825, 5.439, 6.103], [1.27, 7.231, 9.17], [3.838, 4.085, 7.866], [3.648, 1.211, 9.285], [5.101, 7.793, 12.808], [0.274, 1.742, 6.099], [7.513, 3.067, 11.065], [5.095, 7.439, 15.277], [6.728, 1.001, 6.596], [0.624, 3.317, 6.344], [1.843, 1.196, 13.263], [7.826, 7.07, 9.792], [9.922, 3.875, 10.35], [6.477, 1.127, 8.224], [5.181, 0.622, 9.151], [0.27, 0.811, 13.545], [9.415, 9.304, 10.102], [10.001, 8.605, 15.908], [6.797, 8.0, 7.614], [0.784, 4.049, 9.458], [1.538, 8.068, 6.026], [9.853, 0.628, 8.294], [2.889, 5.972, 6.354], [6.051, 10.086, 6.172], [6.516, 8.75, 12.85], [1.229, 0.263, 9.86], [4.785, 4.361, 5.45], [2.531, 1.084, 11.807], [1.242, 5.606, 9.375], [2.328, 1.4, 10.216], [10.111, 0.215, 9.797], [9.567, 6.902, 5.806], [9.397, 7.301, 11.792], [9.507, 1.776, 14.081], [8.507, 8.16, 10.767], [9.976, 4.324, 5.774], [4.895, 9.647, 8.494], [7.15, 6.618, 8.407], [6.222, 2.207, 5.612], [2.848, 0.446, 14.325], [6.0, 5.228, 13.976], [7.487, 4.775, 5.34], [0.604, 3.731, 7.898], [3.409, 4.463, 6.332], [5.507, 8.925, 7.176], [6.265, 3.812, 5.899], [5.961, 2.656, 11.033], [7.294, 8.988, 11.487], [0.049, 7.833, 8.195], [1.969, 2.707, 13.821], [2.859, 7.511, 6.794], [1.225, 7.717, 10.717], [9.984, 9.557, 6.194], [8.199, 0.818, 14.385], [9.77, 0.587, 6.687], [8.936, 3.645, 22.646], [1.944, 8.896, 22.652], [7.187, 10.309, 23.131], [3.687, 1.25, 24.66], [4.324, 7.056, 17.788], [7.357, 0.75, 18.995], [1.679, 2.755, 20.614], [5.438, 2.397, 24.234], [5.466, 1.363, 19.324], [3.826, 4.776, 21.015], [3.692, 8.941, 24.611], [2.664, 2.063, 15.86], [8.999, 1.983, 18.594], [1.94, 6.174, 22.843], [7.19, 6.5, 24.655], [0.51, 7.694, 20.185], [7.188, 5.059, 23.129], [1.939, 3.646, 22.648], [10.442, 2.163, 21.18], [5.442, 3.643, 22.647], [3.688, 10.309, 23.134], [7.296, 9.94, 20.853], [8.938, 8.894, 22.649], [7.282, 5.825, 19.291], [0.19, 6.5, 24.657], [5.437, 0.922, 22.845], [7.189, 1.251, 24.655], [5.536, 4.617, 19.0], [0.022, 2.609, 17.267], [1.6, 3.688, 16.171], [8.938, 2.397, 24.231], [3.69, 3.692, 24.605], [3.402, 7.751, 20.48], [1.941, 7.645, 24.235], [1.939, 0.924, 22.844], [0.188, 1.252, 24.658], [3.69, 6.498, 24.656], [3.67, 2.305, 20.483], [8.507, 7.055, 20.248], [3.582, 1.775, 17.631], [0.189, 10.311, 23.133], [3.689, 5.059, 23.129], [9.096, 8.848, 20.581], [9.112, 4.844, 18.932], [5.472, 3.272, 20.528], [3.945, 6.097, 19.493], [5.786, 7.04, 20.063], [3.778, 10.202, 21.128], [1.942, 0.805, 19.694], [5.44, 7.646, 24.231], [1.939, 2.397, 24.233], [0.188, 8.942, 24.609], [5.268, 8.942, 20.407], [6.242, 9.431, 18.658], [7.258, 4.678, 20.978], [8.939, 0.921, 22.843], [2.031, 9.298, 20.492], [5.437, 8.894, 22.646], [5.646, 8.264, 17.117], [7.338, 2.207, 20.508], [5.44, 6.171, 22.841], [0.146, 4.973, 20.955], [7.186, 8.942, 24.605], [8.927, 9.433, 18.519], [7.189, 3.693, 24.607], [7.435, 7.134, 17.49], [0.186, 3.693, 24.604], [0.188, 5.061, 23.13], [8.939, 7.646, 24.234], [8.94, 6.173, 22.843], [0.187, 9.989, 21.057], [9.038, 3.304, 20.415], [5.103, 10.005, 16.037], [4.537, 2.989, 15.14], [10.009, 7.04, 17.922], [9.362, 2.861, 12.847], [1.779, 5.834, 19.027], [0.898, 6.309, 15.287], [2.419, 8.514, 15.485], [7.532, 9.181, 16.059], [5.994, 10.02, 13.697], [0.94, 3.325, 18.916], [7.041, 1.076, 16.856], [0.84, 5.638, 12.568], [5.758, 1.082, 10.623], [6.93, 0.118, 15.491], [4.727, 3.976, 13.818], [4.085, 9.292, 14.522], [9.704, 2.698, 15.381], [8.989, 8.157, 17.3], [3.699, 9.721, 18.791], [1.382, 4.615, 14.203], [3.379, 4.93, 13.697], [1.117, 1.144, 16.713], [3.671, 0.935, 19.078], [0.926, 7.937, 15.03], [0.227, 6.055, 19.558], [0.868, 8.175, 13.289]]}, "structure_after_r2SCAN": {"cell_angstrom": [10.5, 10.5, 30.0], "elements": "O O O O O O Si O Si Si Si O O O O O Si Si Si O O O O O O Si Si Si O O O Si O O O O Si O O O O Si O O O O Si Si O O Si Si O O Si O O O O O Si Si Si Si O O O Si O O O Si O O Hf O O Hf Hf Hf O O O Hf O O O O Hf O O O Hf O O Hf O O O O Hf O Hf O O Hf O O O O O O Hf Hf Hf O Hf Hf O O O Hf Hf O Hf O O O Hf O Hf O O O O O O O O Hf Hf O O Hf O O O O O O O O O O O O O V V Sc O V O Sc O O V V V O", "tags": "01000110010010111010110110011101111010000110111101110000110000011010101022221112112112212212212122211122122221112211111112221112121121212122221111111111111111111111111111", "positions_angstrom": [[2.609, 7.785, 8.378], [5.317, 3.143, 12.445], [5.663, 5.964, 8.595], [4.306, 8.141, 6.429], [8.296, 1.01, 6.266], [7.679, 7.903, 13.649], [9.19, 2.831, 11.235], [8.242, 5.737, 7.59], [5.286, 4.387, 8.528], [0.577, 7.176, 12.058], [10.488, 8.053, 6.543], [6.395, 3.799, 7.519], [1.885, 3.029, 10.075], [2.153, 3.563, 5.809], [5.363, 3.66, 9.944], [9.551, 1.316, 10.815], [6.246, 7.186, 13.994], [8.825, 5.439, 6.103], [1.282, 7.248, 9.165], [3.838, 4.085, 7.866], [3.699, 1.285, 9.218], [5.421, 8.253, 12.93], [0.274, 1.742, 6.099], [7.594, 3.014, 11.135], [5.698, 7.794, 15.36], [6.728, 1.001, 6.596], [0.624, 3.317, 6.344], [2.332, 1.472, 13.31], [7.856, 7.12, 9.768], [9.926, 3.902, 10.265], [6.477, 1.127, 8.224], [5.201, 0.631, 9.155], [0.762, 1.135, 13.62], [9.617, 9.303, 10.074], [10.692, 9.025, 15.937], [6.797, 8.0, 7.614], [0.814, 4.083, 9.439], [1.538, 8.068, 6.026], [9.853, 0.628, 8.294], [2.889, 5.972, 6.354], [6.051, 10.086, 6.172], [6.902, 9.112, 12.826], [1.322, 0.373, 9.89], [4.785, 4.361, 5.45], [2.809, 1.249, 11.787], [1.262, 5.631, 9.356], [2.433, 1.504, 10.218], [10.21, 0.262, 9.797], [9.567, 6.902, 5.806], [9.49, 7.301, 11.714], [10.036, 2.158, 14.084], [8.63, 8.198, 10.694], [9.976, 4.324, 5.774], [4.895, 9.647, 8.494], [7.15, 6.618, 8.407], [6.222, 2.207, 5.612], [3.404, 0.78, 14.358], [6.271, 5.604, 13.764], [7.487, 4.775, 5.34], [0.604, 3.731, 7.898], [3.409, 4.463, 6.332], [5.507, 8.925, 7.176], [6.265, 3.812, 5.899], [6.025, 2.684, 11.056], [7.488, 9.17, 11.357], [0.049, 7.833, 8.195], [2.504, 2.988, 13.835], [2.859, 7.511, 6.794], [1.32, 7.74, 10.702], [9.984, 9.557, 6.194], [8.764, 1.237, 14.51], [9.77, 0.587, 6.687], [9.903, 3.938, 22.678], [2.91, 9.19, 22.685], [8.154, 10.603, 23.164], [4.654, 1.544, 24.692], [5.215, 7.321, 17.833], [8.183, 1.056, 19.083], [2.57, 3.092, 20.631], [6.405, 2.69, 24.266], [6.324, 1.772, 19.235], [4.766, 5.077, 21.049], [4.659, 9.235, 24.643], [3.273, 2.432, 15.871], [9.756, 2.359, 18.633], [2.907, 6.468, 22.876], [8.156, 6.794, 24.688], [1.429, 8.004, 20.172], [8.155, 5.353, 23.162], [2.906, 3.94, 22.681], [11.35, 2.477, 21.214], [6.409, 3.936, 22.679], [4.655, 10.602, 23.167], [8.222, 10.213, 20.898], [9.905, 9.187, 22.682], [8.2, 6.134, 19.316], [1.157, 6.794, 24.69], [6.404, 1.216, 22.878], [8.156, 1.545, 24.688], [6.471, 4.916, 19.025], [0.708, 3.109, 17.31], [2.25, 4.084, 16.208], [9.905, 2.691, 24.263], [4.657, 3.985, 24.637], [4.344, 8.079, 20.468], [2.908, 7.939, 24.268], [2.906, 1.217, 22.877], [1.155, 1.545, 24.69], [4.658, 6.792, 24.688], [4.568, 2.632, 20.476], [9.437, 7.347, 20.286], [4.288, 2.134, 17.602], [1.156, 10.604, 23.166], [4.656, 5.353, 23.162], [10.045, 9.141, 20.613], [10.044, 5.155, 18.908], [6.377, 3.574, 20.547], [4.852, 6.392, 19.526], [6.701, 7.284, 20.138], [4.759, 10.496, 21.12], [2.831, 1.17, 19.795], [6.406, 7.94, 24.264], [2.906, 2.69, 24.266], [1.155, 9.236, 24.641], [6.23, 9.166, 20.55], [6.972, 9.751, 18.745], [8.222, 4.966, 20.986], [9.906, 1.214, 22.875], [2.982, 9.644, 20.468], [6.404, 9.188, 22.679], [6.44, 8.605, 17.147], [8.216, 2.462, 20.626], [6.406, 6.465, 22.873], [1.101, 5.28, 20.969], [8.153, 9.236, 24.638], [9.708, 9.794, 18.582], [8.156, 3.987, 24.64], [8.246, 7.49, 17.552], [1.153, 3.987, 24.637], [1.156, 5.355, 23.163], [9.906, 7.94, 24.267], [9.907, 6.466, 22.876], [1.132, 10.278, 21.084], [9.928, 3.59, 20.452], [5.796, 10.35, 16.1], [5.007, 3.49, 15.157], [10.842, 7.439, 17.948], [9.669, 3.044, 12.764], [2.666, 6.131, 19.014], [1.252, 6.577, 15.259], [2.955, 8.681, 15.088], [8.227, 9.501, 16.061], [6.564, 10.41, 13.699], [1.744, 3.606, 18.933], [7.799, 1.365, 16.962], [0.962, 5.736, 12.62], [5.76, 1.109, 10.641], [7.558, 0.456, 15.594], [4.992, 4.348, 13.732], [4.68, 9.65, 14.568], [10.455, 3.264, 15.205], [9.773, 8.518, 17.357], [4.323, 10.111, 18.702], [1.568, 4.764, 14.273], [3.625, 5.25, 13.664], [1.698, 1.581, 16.746], [4.523, 1.287, 19.037], [1.373, 8.177, 14.896], [1.128, 6.357, 19.574], [0.936, 8.316, 13.213]]}, "run_times": ["melt and quench of 2 cells with the learned potential PET-MAD, 64 runs (170 atoms): 3,135 to 6,532 s each on 4 vCPUs (AMD EPYC).", "r²SCAN relaxation, 127 runs (170 atoms): 95 to 1,466 s each on 16 vCPUs (AMD EPYC, Intel Xeon).", "HSE06 single point, 4 runs (170 atoms): 606 to 835 s each on 16 vCPUs (AMD EPYC)."]}